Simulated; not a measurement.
{"formula": "Sc8MgC4", "space_group": "C2/m", "property": "relaxed structure and formation energy", "method": {"name": "r²SCAN", "program": "dft", "known_error": "On alloys and other crystals with few anions or none in our tests, it missed measured formation enthalpies by 0.05 eV per atom and volumes by 1.5% on average. Its competing phases and elements may have used any of our builds. Put on one zero, their energies agreed within 0.13 meV per atom in nine of ten, but about one magnetic run in fifty ended in another state."}, "notes": ["The hull is built from a list of measured and predicted phases of these elements, in the same method. Most of those were relaxed by a learned potential and then loosely by DFT, which in a few left the potential's cell as it was.", "In our tests the cohesive energies of 22 transition metals missed by 0.4 eV per atom on average, and a compound carries its elements' errors in proportion.", "The states at the Fermi level are averaged over about 0.1 eV.", "A label such as Sc1 counts that element's sites, in the structure's order.", "The formation energy is relative to hcp Sc (ferromagnetic in r²SCAN, unlike the real metal; the moments lower that metal by about 40 meV per Sc atom), hcp Mg and graphite.", "Our list of phases has no other structure of this formula, so none was compared."], "caution": "Some of these results are doubtful; see the notes after them.", "structure": {"cell": {"a": 16.43, "b": 3.357, "c": 11.294, "beta": 132.27}, "sites": [["Sc", "4i", 0.0417, 0, 0.7269], ["Sc", "4i", 0.2953, 0, 0.9369], ["Sc", "4i", 0.3368, 0, 0.6544], ["Sc", "4i", 0.3605, 0, 0.4026], ["Mg", "2a", 0, 0, 0], ["C", "4i", 0.1483, 0, 0.4667], ["C", "4i", 0.3341, 0, 0.1744]], "relaxed_in": "r²SCAN", "before_relaxation": {"source": "a calculated one from the Alexandria database", "space_group": "C2/m", "cell": {"a": 16.462, "b": 3.361, "c": 11.269, "beta": 132.12}, "sites": [["Sc", "4i", 0.0417, 0, 0.7296], ["Sc", "4i", 0.2941, 0, 0.9349], ["Sc", "4i", 0.3361, 0, 0.6539], ["Sc", "4i", 0.3634, 0, 0.4051], ["Mg", "2a", 0, 0, 0], ["C", "4i", 0.1489, 0, 0.4683], ["C", "4i", 0.3343, 0, 0.1748]]}}, "values": {"formation_energy_eV_per_atom": -0.505, "energy_above_hull_meV_per_atom": 35, "cohesive_energy_eV_per_atom": 5.46, "band_gap_eV": 0.0, "states_at_fermi_level_per_eV_per_atom": 0.58, "unenhanced_sommerfeld_coefficient_mJ_per_K2_per_mol_of_atoms": 1.38, "density_g_per_cm3": 3.11, "volume_Å3_per_atom": 17.73, "magnetic_order": "ferromagnetic", "kind_of_order_is_decided_in_this_method": false, "net_moment_μB_per_formula_unit": 1.38, "dimensions_of_bonding": 3, "is_polar": false, "nearest_neighbours_Å": {"Sc–C": 2.27, "Sc–Mg": 3.34}, "neighbours": {"Sc1": "3 C (2 at 2.27 and 1 at 2.31 Å), 11 Sc at 3.11 to 3.36 Å and 1 Mg at 3.58 Å", "Sc2 and Sc3": "3 C at 2.28 to 2.31 Å, 10 Sc at 3.11 to 3.68 Å and 2 Mg at 3.34 to 3.38 Å", "Sc4": "3 C (2 at 2.30 and 1 at 2.31 Å) and 12 Sc at 3.12 to 3.51 Å", "Mg": "10 Sc (4 at 3.34, 4 at 3.38 and 2 at 3.58 Å) and 2 Mg at 3.36 Å", "C1 and C2": "6 Sc at 2.27 to 2.31 Å [CSc₆ octahedron, angles 86 to 95°]"}, "lowest_mixture_of_other_formulas": [{"formula": "Sc2C", "space_group": "R-3m", "share_of_atoms": 0.692, "formation_energy_eV_per_atom": -0.579, "structure_is_by_analogy": true}, {"formula": "Sc2MgC", "space_group": "R-3m", "share_of_atoms": 0.308, "formation_energy_eV_per_atom": -0.452, "structure_is_from": "Alexandria"}], "energy_above_that_mixture_meV_per_atom": 35}, "notes_on_the_results": {"notes": ["DFT reaches this structure both by itself and after a learned potential has taken the relaxation's first steps. No distortion of lower symmetry was looked for, except any that an order of spins or orbitals brings, so the crystal may be unstable against one.", "Through their 3 C, Sc1 and Sc4 each share an edge with 1 Sc, and corners with 13 Sc (Sc–C–Sc 89 to 179°). Through their 3 C, Sc2 and Sc3 each share edges with 3 Sc, and corners with 9 Sc (Sc–C–Sc 91 to 179°). That count leaves out Mg.", "The magnetic order is undecided, since the lowest states are too close to rank with confidence. DFT often gives a metal weak moments that the real one lacks, so this one's may not be real."]}, "run_times": {"relaxation_and_ground_state": ["The learned potential PET-MAD, first guess at the structure, which DFT may not use (13 atoms): 18 s on 4 vCPUs (AMD EPYC).", "r²SCAN single point, 3 runs (13 atoms): from 20 s (180 k-points, light settings) to 52 s (48 k-points, spin-polarised) on 4 vCPUs (AMD EPYC), summing to 1.8 min.", "r²SCAN single point, 12 runs (13 atoms): from 11 s (180 k-points, spin-polarised, light settings) to 54 s (375 k-points, spin-polarised) on 16 vCPUs (AMD EPYC), summing to 4.9 min.", "r²SCAN relaxation, 3 runs (13 atoms): from 14 s (192 k-points, 5 steps) to 58 s (192 k-points, spin-polarised, 6 steps) on 16 vCPUs (AMD EPYC), summing to 92 s.", "r²SCAN single point with band energies (13 atoms, 375 k-points, bands at 283 k-points, spin-polarised): 74 s on 16 vCPUs (AMD EPYC).", "Together these used 2.2 vCPU-hours."]}}